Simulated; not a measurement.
{"formula": "MgRhGe2", "space_group": "Cmcm", "property": "plasma frequency and Fermi velocity", "method": {"name": "r²SCAN", "program": "The DFT code and BoltzTraP2 26.3.1", "known_error": "In our tests on 28 metals, its plasma frequencies missed the measured ones by 13% in the median and were mostly too high, most of all in the magnets Fe and FeSn, at 1.7 and 2.6 times the measured."}, "notes": ["BoltzTraP2 interpolated the bands from 1751 irreducible k-points. The sums over the Fermi surface are at 300 K, without spin–orbit coupling. The plasma frequency is Drude's, unscreened. All electrons are taken to have one mean free path λ, which isn't calculated. Correlations that make electrons heavier are left out."], "structure": {"cell": {"a": 3.789, "b": 9.224, "c": 7.572}, "sites": [["Mg", "4c", 0, 0.0702, 0.25], ["Rh", "4c", 0, 0.7861, 0.25], ["Ge", "8f", 0, 0.3582, 0.0415]], "relaxed_in": "r²SCAN", "starting_structure": "a calculated one from the Alexandria database"}, "values": {"plasma_frequency_eV": 4.29, "rms_fermi_velocity_1e5_m_per_s": 5.87, "resistivity_times_mean_free_path_1e-16_ohm_m2": 17.3, "lowest_plasma_frequency_eV": 3.73, "highest_plasma_frequency_eV": 4.69, "resistivity_times_mean_free_path_along_best_axis_1e-16_ohm_m2": 14.3, "resistivity_times_mean_free_path_along_worst_axis_1e-16_ohm_m2": 22.1}, "ground_state": {"method": "r²SCAN", "program": "dft", "energy_above_hull_meV_per_atom": 43, "magnetic_order": "none"}, "notes_on_the_results": {"notes": ["The plasma frequency is 4.69 eV along c, 4.39 along a and 3.73 along b, with a root mean square of 4.29. On their own k-mesh, these sums have 0.34 states per eV and atom at the Fermi level.", "The resistivity times λ is 14.3 × 10⁻¹⁶ Ω m² along c, 17.1 along a and 22.1 along b, with a harmonic mean of 17.3."]}, "run_times": {"this_property": ["r²SCAN single point with band energies (8 atoms, 432 k-points, bands at 118 k-points): 18 s on 4 vCPUs (AMD EPYC).", "r²SCAN single point with band energies, 6 runs (8 atoms, 432 k-points): from 10 s (bands at 276 k-points) to 24 s (bands at 1,751 k-points) on 16 vCPUs (AMD EPYC), summing to 83 s.", "BoltzTraP2, band interpolation and Boltzmann transport, 4 runs (8 atoms, 5 bands): from 5 s (276 irreducible k-points) to 26 s (1,751 irreducible k-points) on 4 vCPUs (AMD EPYC), summing to 46 s.", "Together these used 26 vCPU-minutes."]}}